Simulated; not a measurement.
{"formula": "Na4Li2SnO5", "space_group": "I4mm", "property": "orbital make-up of the electronic states", "method": {"name": "r²SCAN, with Löwdin's projections of the states", "program": "our DFT code", "known_error": "In our tests on 61 crystals, our DFT code and VASP agreed within 0.05 eV on a centre and 1 point on a share nine times in ten, but another choice of orbitals often changes a share by 10 to 60% of itself, and typically moves a centre by 0.1 eV, or by 0.3 for an early metal's d and 0.7 for a metal's p."}, "notes": ["Our DFT code projects the states on free atoms' orbitals, made orthogonal by Löwdin's method, and our own script averages over energy, so counts and shares are approximate.", "A shell's centre is the mean energy of the middle 80% of its filled states, over all its element's atoms, and its marks are the means around their 10% and 90% points. Its count includes its share of the bonds, so a formally empty shell has one too.", "What a shell has below the lowest energy that is counted, as in the 2s bands of N, O and F, is left out, so its count can be short.", "Energies are from the valence-band top, and states are counted down to −12 eV, or −17 for Sn 5s. A shell may have gaps between its marks, so its centre is a mean and needn't be a level. Weight in a distant band can pull a mark far out, and the centre too.", "The shares of the highest filled and the lowest empty state are means over any states that are degenerate with them. Those within 0.3 eV can differ, since a flatter band nearby can outweigh that state.", "These states are calculated without spin–orbit coupling, which would split Sn 5p.", "The remaining notes are on the crystal's structure and ground state.", "The gap in r²SCAN is typically 20 to 30% too narrow, by our tests."], "caution": "Some of these results are doubtful; see the notes after them.", "structure": {"cell": {"a": 7.25, "c": 5.231}, "sites": [["Na", "8c", 0.2007, 0.2007, 0], ["Li", "4b", 0, 0.5, 0.1246], ["Sn", "2a", 0, 0, 0.4401], ["O", "2a", 0, 0, 0.8173], ["O", "8d", 0.2818, 0, 0.3496]], "relaxed_in": "r²SCAN", "starting_structure": "a calculated one, made by putting other elements into a structure from the Materials Project or the Crystallography Open Database and relaxing it with the learned potential PET-OMat"}, "values": {"filled_shells": {"Sn 5s": {"electrons_per_atom": 0.7, "centre_eV": -5.55, "lower_mark_eV": -5.7, "upper_mark_eV": -5.3}, "Sn 5p": {"electrons_per_atom": 1.0, "centre_eV": -2.92, "lower_mark_eV": -3.2, "upper_mark_eV": -2.2}, "O 2p": {"electrons_per_atom": 5.3, "centre_eV": -1.36, "lower_mark_eV": -3.3, "upper_mark_eV": -0.4}}, "shares_within_0.3_eV_of_the_valence_band_top_percent": {"O 2p": 98, "the rest": 2}, "shares_within_0.3_eV_of_the_conduction_band_bottom_percent": {"O 2p": 20, "Sn 5s": 14, "Sn 5p": 1, "the rest": 65}, "shares_of_the_highest_filled_state_percent": {"O 2p": 99, "the rest": 1}, "shares_of_the_lowest_empty_state_percent": {"O 2p": 16, "Sn 5s": 14, "Sn 5p": 1, "the rest": 70}}, "ground_state": {"method": "r²SCAN", "program": "our DFT code", "energy_above_hull_meV_per_atom": 25, "magnetic_order": "none"}, "notes_on_the_results": {"notes": ["The rest of the states lies in shells that aren't named, such as most elements' outer s, or in no orbital, as between the atoms. At the conduction-band bottom it is so large that the named shells are a poor description. Most metals' empty p shells aren't projected on, so their neighbours' counts and shares take in part of that weight."]}, "run_times": {"this_property": ["Our DFT code, r²SCAN single point with density of states (12 atoms, 6×6×6 k-mesh, 13×13×13 k-mesh for the density of states): 9 s on 16 vCPUs (AMD EPYC)."]}}